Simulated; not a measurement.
{"material": "amorphous Hf₀.₈Ti₀.₂O₁.₄₅N₀.₃₆ on 3C-SiC", "family": "amorphous insulators on silicon, germanium and other cubic channels", "design": {"channel": "3C-SiC", "host": "Hf", "guest": "Ti", "share": 0.2, "nitrogen": 0.2}, "what": "one cell of amorphous Hf₀.₈Ti₀.₂O₁.₄₅N₀.₃₆", "formula": "Hf28Ti7N12O52", "method": "Quenched from the melt with the learned potential PET-MAD, which also gave the vibrations, and relaxed with its cell in r²SCAN (our DFT code). The gap with vibrations is from one snapshot, so its difference from the gap at rest is noisy. A gap is at Γ. It passes over one filled level for every 20 anions, and up to as many empty ones that are spread over fewer than ten atoms. The optical permittivity is from r²SCAN in VASP.", "check_against_measurements": {"summary": "This method failed its check, against internal photoemission from one group on 12 channels and photoemission from seven groups on silicon. Between channels, a change in the insulator's conduction edge over the channel's valence edge was 0.68 eV off (root mean square), where 0.5 was allowed and predicting no change gives 0.70. A change of insulator was 0.69 eV off for electrons, against 0.64, and 0.87 for holes, against 0.92. Without silica, both were about twice as far off as predicting no change. Against internal photoemission, the conduction edges of insulators other than silica lay 0.5 eV too low on silicon, on average, and 0.5 eV too high on germanium. Barriers for holes were 0.7 eV too high on average, and Al₂O₃'s and HfO₂'s on silicon 0.9 to 2.3 eV too high. Nine of the alloy channels weren't compared, SiGe among them. The channel's gap, which the barrier for electrons subtracts, is unchecked, as are the density, the permittivity and the bonds.", "properties": {}}, "caveats": ["By our own rule, a cell is partly crystallised if its cations' strongest Bragg peak is over half a perfect crystal's. Glassy ones have 0.15 to 0.4 of it, and some lie between.", "The hybrid's gaps of these glasses can miss those of real films by about 2 eV either way. Silica's is 9.9 eV against a measured 8.9 (Afanas'ev and Stesmans, 2000)."], "quench_ps": 13.8, "partly_crystallised": false, "density_g_cm3": 8.051, "optical_permittivity_zz": 4.798, "gap_ev": {"r2scan": 3.333, "hse06": 4.319, "dielectric_dependent_pbe0": 4.72, "dielectric_dependent_pbe0_with_vibrations": 4.536}, "cations": {"Hf": {"anions_around": 6.071, "median_bond_angstrom": 2.105}, "Ti": {"anions_around": 5.0, "median_bond_angstrom": 1.935}}, "largest_force_left_ev_angstrom": 0.034, "structure_from_learned_potential": {"lattice_angstrom": [[10.92, 0.0, 0.0], [0.0, 10.92, 0.0], [0.0, 0.0, 10.92]], "sites_fractional": [["O", 0.2106, 0.2633, 0.7092], ["Hf", 0.5327, 0.0408, 0.143], ["Hf", 0.5075, 0.1218, 0.7949], ["Hf", 0.6766, 0.5366, 0.4211], ["O", 0.788, 0.8952, 0.7245], ["O", 0.5723, 0.035, 0.9631], ["O", 0.3879, 0.8222, 0.4122], ["Hf", 0.2619, 0.1067, 0.3897], ["Hf", 0.1607, 0.5907, 0.684], ["Ti", 0.4947, 0.929, 0.5072], ["O", 0.9173, 0.4443, 0.0225], ["N", 0.7032, 0.1268, 0.7745], ["Hf", 0.5743, 0.6396, 0.9231], ["Hf", 0.419, 0.3796, 0.2312], ["O", 0.0094, 0.4912, 0.7658], ["O", 0.0991, 0.4537, 0.565], ["O", 0.5006, 0.2968, 0.6737], ["O", 0.6006, 0.4116, 0.2512], ["Hf", 0.7564, 0.4337, 0.1395], ["N", 0.3808, 0.3125, 0.4013], ["Hf", 0.2146, 0.0716, 0.724], ["Hf", 0.7628, 0.9838, 0.3514], ["O", 0.0858, 0.9424, 0.0602], ["O", 0.4957, 0.0784, 0.6085], ["N", 0.1348, 0.4339, 0.3011], ["O", 0.728, 0.5748, 0.0152], ["O", 0.9672, 0.2327, 0.8397], ["Ti", 0.2213, 0.6509, 0.9718], ["O", 0.1958, 0.1327, 0.9072], ["Hf", 0.2989, 0.1806, 0.0498], ["N", 0.8414, 0.0718, 0.9792], ["O", 0.6893, 0.0994, 0.2205], ["Hf", 0.8707, 0.5455, 0.8758], ["O", 0.5815, 0.806, 0.8425], ["O", 0.2247, 0.125, 0.2139], ["N", 0.5811, 0.5799, 0.5885], ["O", 0.7032, 0.1211, 0.4803], ["Hf", 0.7175, 0.7377, 0.1713], ["O", 0.283, 0.7358, 0.6343], ["O", 0.3917, 0.6883, 0.9247], ["N", 0.3647, 0.9949, 0.7948], ["O", 0.9116, 0.0616, 0.2876], ["Hf", 0.4208, 0.6513, 0.5275], ["O", 0.8865, 0.3369, 0.2267], ["O", 0.7817, 0.3858, 0.7943], ["O", 0.7636, 0.8275, 0.0276], ["Hf", 0.0684, 0.3884, 0.1295], ["O", 0.7294, 0.2794, 0.0329], ["O", 0.2393, 0.5111, 0.8475], ["Hf", 0.4315, 0.7301, 0.2355], ["O", 0.711, 0.6103, 0.7809], ["N", 0.261, 0.766, 0.1576], ["Ti", 0.7979, 0.2262, 0.8829], ["N", 0.1693, 0.7485, 0.8369], ["O", 0.1827, 0.94, 0.3373], ["O", 0.408, 0.2449, 0.8901], ["O", 0.1534, 0.2304, 0.4683], ["N", 0.7971, 0.6609, 0.5129], ["O", 0.8196, 0.8157, 0.3033], ["Hf", 0.354, 0.3886, 0.778], ["N", 0.0462, 0.7509, 0.6039], ["O", 0.7736, 0.5796, 0.2595], ["O", 0.9286, 0.1968, 0.6041], ["O", 0.237, 0.9922, 0.5553], ["O", 0.462, 0.2136, 0.1426], ["Hf", 0.6769, 0.746, 0.6438], ["Hf", 0.8101, 0.065, 0.6183], ["Hf", 0.1695, 0.618, 0.2533], ["Ti", 0.9148, 0.7668, 0.4592], ["N", 0.4921, 0.8055, 0.629], ["Hf", 0.0319, 0.3199, 0.6828], ["Ti", 0.2102, 0.9317, 0.1652], ["O", 0.5495, 0.6762, 0.1065], ["Hf", 0.5358, 0.2232, 0.4928], ["O", 0.651, 0.8859, 0.4869], ["Hf", 0.6341, 0.4387, 0.6941], ["O", 0.5339, 0.6394, 0.3672], ["Hf", 0.7245, 0.9439, 0.8961], ["O", 0.0322, 0.2063, 0.0825], ["O", 0.5102, 0.4821, 0.8347], ["Hf", 0.8586, 0.1669, 0.1566], ["N", 0.1167, 0.5686, 0.0765], ["O", 0.261, 0.3494, 0.0981], ["O", 0.2551, 0.6338, 0.4275], ["O", 0.0533, 0.7309, 0.3572], ["O", 0.4522, 0.0705, 0.3831], ["O", 0.6626, 0.3692, 0.5119], ["Ti", 0.0242, 0.8115, 0.7665], ["O", 0.8844, 0.9355, 0.5018], ["O", 0.3597, 0.9907, 0.0917], ["O", 0.3593, 0.5546, 0.2209], ["Hf", 0.0265, 0.0744, 0.9488], ["Hf", 0.1884, 0.8108, 0.476], ["Hf", 0.3769, 0.8128, 0.7843], ["O", 0.3269, 0.499, 0.6225], ["O", 0.9221, 0.7193, 0.8563], ["O", 0.0528, 0.9877, 0.7737], ["O", 0.5802, 0.8731, 0.2262], ["Ti", 0.2073, 0.3865, 0.4437]]}, "structure_after_r2scan": {"lattice_angstrom": [[11.099, -0.083, -0.096], [-0.083, 10.834, -0.02], [-0.096, -0.02, 10.864]], "sites_fractional": [["O", 0.2073, 0.2626, 0.7079], ["Hf", 0.5333, 0.0429, 0.1444], ["Hf", 0.5071, 0.1241, 0.7951], ["Hf", 0.6714, 0.5345, 0.4201], ["O", 0.78, 0.8976, 0.7255], ["O", 0.5726, 0.0381, 0.9639], ["O", 0.3892, 0.8205, 0.4097], ["Hf", 0.2657, 0.1063, 0.3871], ["Hf", 0.1612, 0.5894, 0.6831], ["Ti", 0.4969, 0.9274, 0.5054], ["O", 0.9163, 0.4505, 0.0271], ["N", 0.7021, 0.1293, 0.7741], ["Hf", 0.5747, 0.6411, 0.923], ["Hf", 0.418, 0.38, 0.2324], ["O", 0.0087, 0.4964, 0.7672], ["O", 0.1004, 0.4498, 0.567], ["O", 0.4998, 0.297, 0.6726], ["O", 0.5988, 0.4113, 0.2528], ["Hf", 0.758, 0.4331, 0.1406], ["N", 0.3798, 0.3093, 0.4013], ["Hf", 0.2118, 0.072, 0.7261], ["Hf", 0.759, 0.9808, 0.3504], ["O", 0.0871, 0.9398, 0.0576], ["O", 0.4982, 0.0772, 0.6073], ["N", 0.1331, 0.4357, 0.3017], ["O", 0.7278, 0.5758, 0.0169], ["O", 0.9678, 0.2363, 0.8458], ["Ti", 0.2264, 0.6528, 0.9761], ["O", 0.1919, 0.1347, 0.9086], ["Hf", 0.304, 0.1797, 0.0466], ["N", 0.8417, 0.0722, 0.9791], ["O", 0.6897, 0.1024, 0.2211], ["Hf", 0.8699, 0.5482, 0.8766], ["O", 0.5768, 0.8091, 0.8443], ["O", 0.2295, 0.1203, 0.2094], ["N", 0.5804, 0.5795, 0.5869], ["O", 0.702, 0.1185, 0.4814], ["Hf", 0.7174, 0.7359, 0.1702], ["O", 0.2848, 0.7357, 0.6358], ["O", 0.3943, 0.6854, 0.9235], ["N", 0.3632, 0.998, 0.7947], ["O", 0.9076, 0.0575, 0.2887], ["Hf", 0.4195, 0.6508, 0.527], ["O", 0.8859, 0.3374, 0.2285], ["O", 0.7843, 0.3892, 0.7918], ["O", 0.7601, 0.8267, 0.0259], ["Hf", 0.0687, 0.3865, 0.1299], ["O", 0.7288, 0.2806, 0.0305], ["O", 0.2415, 0.5097, 0.8433], ["Hf", 0.4335, 0.73, 0.2334], ["O", 0.7104, 0.6136, 0.7826], ["N", 0.2637, 0.7623, 0.1498], ["Ti", 0.7982, 0.227, 0.8835], ["N", 0.1729, 0.7499, 0.8394], ["O", 0.1881, 0.9361, 0.3338], ["O", 0.4068, 0.2455, 0.8883], ["O", 0.1535, 0.2275, 0.4573], ["N", 0.7951, 0.662, 0.5123], ["O", 0.8207, 0.8148, 0.3026], ["Hf", 0.3546, 0.3896, 0.7742], ["N", 0.049, 0.751, 0.6049], ["O", 0.7704, 0.5789, 0.2624], ["O", 0.9284, 0.1991, 0.6057], ["O", 0.2362, 0.9952, 0.5541], ["O", 0.4647, 0.2161, 0.141], ["Hf", 0.6768, 0.7477, 0.6415], ["Hf", 0.8097, 0.0662, 0.6192], ["Hf", 0.1688, 0.6207, 0.2542], ["Ti", 0.9144, 0.7656, 0.4594], ["N", 0.4932, 0.806, 0.6293], ["Hf", 0.0301, 0.3218, 0.6899], ["Ti", 0.2123, 0.9299, 0.1615], ["O", 0.5492, 0.6743, 0.1066], ["Hf", 0.5374, 0.2217, 0.4923], ["O", 0.6491, 0.881, 0.484], ["Hf", 0.6336, 0.4395, 0.6955], ["O", 0.5301, 0.6371, 0.3669], ["Hf", 0.7211, 0.9461, 0.8966], ["O", 0.0294, 0.2036, 0.0881], ["O", 0.5108, 0.4823, 0.8339], ["Hf", 0.8577, 0.1657, 0.1595], ["N", 0.1221, 0.5651, 0.0751], ["O", 0.261, 0.3454, 0.1016], ["O", 0.2516, 0.6355, 0.4295], ["O", 0.0532, 0.7315, 0.3569], ["O", 0.4551, 0.0695, 0.3786], ["O", 0.6627, 0.3677, 0.5144], ["Ti", 0.0296, 0.8107, 0.7695], ["O", 0.8789, 0.9335, 0.5046], ["O", 0.3632, 0.9885, 0.091], ["O", 0.3568, 0.5554, 0.2235], ["Hf", 0.0248, 0.0755, 0.9514], ["Hf", 0.1881, 0.8123, 0.4784], ["Hf", 0.3813, 0.8148, 0.7854], ["O", 0.3262, 0.4969, 0.618], ["O", 0.9234, 0.7231, 0.8566], ["O", 0.0511, 0.9881, 0.7736], ["O", 0.5861, 0.8739, 0.2269], ["Ti", 0.2068, 0.3841, 0.4439]]}, "run_times": ["r²SCAN and HSE06 on the channel's crystal in our DFT code (8 atoms): 9 s on 16 vCPUs (AMD EPYC).", "melt, quench and vibrations of the glass with PET-MAD, 6 runs (99 atoms): 696 to 803 s each on 4 vCPUs (Intel Xeon).", "r²SCAN relaxation of the glass in our DFT code, 6 runs (99 atoms): 232 to 465 s each on 16 vCPUs (AMD EPYC, Intel Xeon).", "levels of the glass in our DFT code, once with HSE06 and twice with dielectric-dependent PBE0, 6 runs (99 atoms): 440 to 989 s each on 16 vCPUs (AMD EPYC, Intel Xeon).", "melt and quench of the insulator on the channel with PET-MAD, 10 runs (233 atoms): 725 to 1,507 s each on 16 vCPUs (AMD EPYC, Intel Xeon).", "r²SCAN relaxation of the stack in our DFT code, 10 runs (233 atoms): 104 to 353 s each on 16 vCPUs (AMD EPYC, Intel Xeon)."]}